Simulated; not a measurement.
{"series": "Hf0.5Zr0.5O2 with 4 Gd on cation sites and 2 anion vacancies, in a cell of 32 formula units, as a (001) film", "what_changes": "the strain", "about": "These values are gathered from the members' own records, and the series may have further members that aren't given here. A pair of members is compared in the methods that have both. The methods disagree on it if two put it in opposite orders, each by more than any stated margin, and it's otherwise too close to tell if one is within that margin. Signs are counted likewise. A percentage is null where the mean size is within the margin. Agreement between methods doesn't show that they're right.", "quantities": [{"quantity": "the monoclinic (P2₁/c) phase's energy over that of the polar phase in the film's named orientation, in meV per formula unit"}, {"quantity": "the tetragonal (P4₂/nmc) phase's energy over that of the polar phase in the film's named orientation, in meV per formula unit"}, {"quantity": "the best-oriented polar phase's energy over that of the polar phase in the film's named orientation, in meV per formula unit"}, {"quantity": "the polar phase's gap, in eV", "methods_and_checks": ["DFT, from structures that the learned potential PET-MAD proposed. Each semilocal functional has its own relaxations, and any other method is a single point on those of r²SCAN+rVV10. A film is a bulk cell, strained from its own composition's stress-free polar phase. The gap counts a defect's level. The nearest checks against measurements follow. The HSE06 gap, against a film of Hf0.5Zr0.5O2: 6% too high on 1 value (mark 10%). This met our marks."], "agreement": {"margin": 0.03, "all methods": {"on_each_pair's_order": {"agree": 3, "disagree": 0}}, "PBEsol against r²SCAN+rVV10": {"on_each_pair's_order": {"agree": 3, "disagree": 0}, "mean_difference": -0.423, "mean_absolute_difference_as_percent_of_the_mean_size": 10.2}, "LDA against r²SCAN+rVV10": {"on_each_pair's_order": {"agree": 3, "disagree": 0}, "mean_difference": -0.447, "mean_absolute_difference_as_percent_of_the_mean_size": 10.8}, "HSE06 against r²SCAN+rVV10": {"on_each_pair's_order": {"agree": 3, "disagree": 0}, "mean_difference": 1.14, "mean_absolute_difference_as_percent_of_the_mean_size": 27.4}, "r²SCAN against r²SCAN+rVV10": {"on_each_pair's_order": {"agree": 1, "disagree": 0}, "mean_difference": 0.045, "mean_absolute_difference_as_percent_of_the_mean_size": 1.1}}}, {"quantity": "the barrier to uniform reversal across the cation planes, in meV per formula unit"}, {"quantity": "the barrier on the lowest free path found, in meV per formula unit"}, {"quantity": "the polarisation that reverses across the cation planes, in μC/cm²", "methods_and_checks": ["DFT, from structures that the learned potential PET-MAD proposed. Each semilocal functional has its own relaxations, and any other method is a single point on those of r²SCAN+rVV10. A film is a bulk cell, strained from its own composition's stress-free polar phase. The nearest checks against measurements follow, for r²SCAN+rVV10. The polarisation by the tetragonal route, against spontaneous ones inferred from Y-doped HfO2 films: 12% off on 3 values (mark 20%). This met our marks. That polarisation, against √3 times the remanent one of (111) HfO2 films with Ce, Y or Zr: 2.1 times as large on 5 values (mark 20%); the changes are 46% off; 2 of 2 go the right way. This missed our marks. A remanent value counts only the part of a film that is polar and switches."], "agreement": {"margin": 0.3, "all methods": {"on_each_pair's_order": {"agree": 2, "disagree": 0, "too_close_to_tell": 1}}, "PBEsol against r²SCAN+rVV10": {"on_each_pair's_order": {"agree": 2, "disagree": 0, "too_close_to_tell": 1}, "mean_difference": 0.2, "mean_absolute_difference_as_percent_of_the_mean_size": 0.5}, "r²SCAN against r²SCAN+rVV10": {"on_each_pair's_order": {"agree": 1, "disagree": 0}, "mean_difference": 0.3, "mean_absolute_difference_as_percent_of_the_mean_size": 0.4}, "LDA against r²SCAN+rVV10": {"on_each_pair's_order": {"agree": 0, "disagree": 0, "too_close_to_tell": 1}, "mean_difference": 0.55, "mean_absolute_difference_as_percent_of_the_mean_size": 1.5}}}]}